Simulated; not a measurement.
{"formula": "NaAcCr2O8", "space_group": "I-4m2", "property": "spin–orbit splittings at the band edges", "method": {"name": "r²SCAN with spin–orbit coupling", "program": "dft", "known_error": "In our tests on 11 semiconductors with no atom heavier than tellurium, r²SCAN's split-off energies were typically 5% under the measured ones (in Carrier and Wei, arXiv:cond-mat/0403409), while its gaps are usually too narrow, and its spin splittings have had only one test against measurement (Sakano et al., arXiv:1205.3005)."}, "notes": ["The bands, and so the gap, were made self-consistent with spin–orbit coupling, with no atom moved.", "The remaining notes are on the crystal's structure and ground state.", "In a chromate or an alkali metal's vanadate, the gap in r²SCAN can be too wide, as four were by 15 to 23% in our tests."], "structure": {"cell": {"a": 7.496, "c": 6.571}, "sites": [["Na", "2a", 0, 0, 0], ["Cr", "2b", 0, 0, 0.5], ["Cr", "2c", 0, 0.5, 0.25], ["Ac", "2d", 0, 0.5, 0.75], ["O", "8i", 0.175, 0, 0.3508], ["O", "8i", 0.3269, 0, 0.9035]], "relaxed_in": "r²SCAN", "starting_structure": "a guess, made by putting other elements into another crystal's structure, and relaxing or resizing it with learned potentials"}, "values": {"r²SCAN_gap_without_the_coupling_eV": 2.74, "r²SCAN_gap_with_the_coupling_eV": 2.74, "valence_top_at": "Γ", "conduction_bottom_at": "Γ", "valence_spin_splitting_meV": 0, "valence_spin_splitting_coefficient_α_eV_Å": "under 0.05", "conduction_spin_splitting_meV": 0, "conduction_spin_splitting_coefficient_α_eV_Å": "under 0.05"}, "ground_state": {"method": "r²SCAN", "program": "dft", "energy_above_hull_meV_per_atom": 0, "magnetic_order": "none"}, "notes_on_the_results": {"notes": ["Without the coupling, neither edge is a threefold level that lies clear of the other bands, so no split-off energy is given.", "Spins at the valence edge: the band's two branches lie within 1 meV of each other. Near Γ they have no splitting that is linear in k, or one with a coefficient under 0.05 eV Å.", "Spins at the conduction edge: the band's two branches lie within 1 meV of each other. Near Γ they have no splitting that is linear in k, or one with a coefficient under 0.05 eV Å."]}, "run_times": {"this_property": ["r²SCAN+SOC single point with band energies (12 atoms, 45 k-points, with a search for the band edges over many further k-points): 61 s on 16 vCPUs (AMD EPYC)."]}}